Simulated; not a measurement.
{"formula": "Ag3CuIn4Te8", "space_group": "P-4", "property": "pair of antisites", "of": {"defect": "Ag and Cu on each other's sites", "charge": 0}, "method": {"name": "r²SCAN+rVV10 supercell, relaxed in a fixed cell", "program": "dft", "known_error": "It wasn't checked against measurement; in our tests larger cells changed it by up to 0.52 eV, and may change it by more where the two atoms aren't neighbours or leave their sites."}, "notes": ["Two nearby atoms of unlike elements, from among Ag, Cu, In and Te, were exchanged in a supercell of 64 atoms that repeats every 12.8 Å, and all atoms were relaxed in the fixed cell.", "Only the neutral defect was calculated, though in a crystal with a gap a charged one may cost less.", "An element's sites are numbered in the order in which the structure lists them.", "The values leave out spin–orbit coupling.", "The remaining notes are on the crystal's structure and ground state.", "The ground state's two gaps alone don't show whether spin–orbit coupling has inverted the bands.", "r²SCAN+rVV10 puts Cu's and Ag's filled d levels too high, so such a compound's gap is typically 0.6 to 1.1 eV too narrow, and can close.", "With spin–orbit coupling a gap in r²SCAN+rVV10 is usually too narrow, unless the bands are inverted, so it needn't be nearer the real one than the gap without."], "values": {"energy_to_exchange_two_nearby_atoms_eV": -0.06}, "structure": {"cell": {"a": 6.39, "c": 12.734}, "sites": [["Ag", "1a", 0, 0, 0], ["Ag", "2g", 0, 0.5, 0.2578], ["Cu", "1d", 0.5, 0.5, 0.5], ["In", "1b", 0, 0, 0.5], ["In", "1c", 0.5, 0.5, 0], ["In", "2g", 0, 0.5, 0.7464], ["Te", "4h", 0.2424, 0.2506, 0.1276], ["Te", "4h", 0.2641, 0.7336, 0.3834]], "relaxed_in": "r²SCAN+rVV10", "starting_structure": "a calculated one from the Materials Project"}, "ground_state": {"method": "r²SCAN+rVV10", "program": "dft", "energy_above_hull_meV_per_atom": 5, "magnetic_order": "none"}, "notes_on_the_results": {"notes": ["The cheapest pair is Ag1–Cu (7.81 Å), whose exchange takes −0.06 eV. Since that is below zero, the crystal is lower with some atoms exchanged than in this order.", "The mean distance to the atoms that were nearest to each site goes from 2.76 to 2.58 Å with Cu on Ag1's site (4 Te) and from 2.59 to 2.77 Å with Ag on Cu's site (4 Te).", "The crystal's gap in r²SCAN+rVV10 is 0.50 eV, and the swap leaves no level deep in it, and no free electrons or holes.", "A learned potential (PET-OMat) gave DFT its first guesses, and found no other low minimum by pushing the atoms around this pair, leaving aside any in which it goes back. Also relaxed: Ag2–Cu (4.44 Å), 0.03 eV higher; Cu–In1 (4.52 Å), 0.73 eV higher; Cu–In3 (4.48 Å), 0.74 eV higher; Ag1–In2 (4.52 Å), 0.82 eV higher; Ag2–In1 (4.44 Å), 0.83 eV higher; Ag2–In2 (4.58 Å), 0.85 eV higher; Ag1–In3 (4.54 Å), 0.85 eV higher; Ag2–In3 (4.52 Å), 0.89 eV higher; Cu–In2 (6.37 Å), 1.02 eV higher; Ag1–In1 (6.37 Å), 1.10 eV higher; Ag1–Te2 (6.98 Å) from a pushed guess, 3.23 eV higher; Cu–Te2 (2.59 Å), 3.27 eV higher; and 7 more. Further pairs were relaxed only with that potential, which puts Ag2–Te1 (2.77 Å), Ag1–Te1 (2.76 Å), Ag2–Te2 (2.76 Å) and 7 more higher, though it can misrank them."]}, "run_times": {"this_property": ["The learned potential PET-OMat, relaxations of a supercell with an antisite pair, 2 runs (64 atoms): 64 s (4 defect positions) and 92 s (23 defect positions) on 16 vCPUs.", "r²SCAN+rVV10 relaxation in a fixed cell, 23 runs (64 atoms, 9 k-points): from 70 s (4 steps) to 19 min (29 steps) on 16 vCPUs, summing to 93 min.", "r²SCAN+rVV10 single point, 45 runs (64 atoms): from 81 s to 6.1 min (both of those: 9 k-points, spin-polarised) on 16 vCPUs, summing to 2.6 h.", "r²SCAN+rVV10 single point (16 atoms, 36 k-points): 23 s on 4 vCPUs (Intel Xeon).", "Together these used 67 vCPU-hours.", "Its runs, timed or not, include those on the perfect crystal."]}}